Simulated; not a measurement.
{"formula": "Ba2HfTe4", "space_group": "P2_1/m", "property": "effective masses", "method": {"name": "r²SCAN+rVV10 without spin–orbit coupling or phonons, as the bare bands' conductivity masses, averaged over each edge's carriers at 300 K", "program": "The DFT code and BoltzTraP2 26.3.1", "known_error": "In our tests against HSE06 with spin–orbit coupling, r²SCAN's mean masses were 8% off for the electrons of 12 semiconductors and 13% off for the holes of nine, which were mostly too light."}, "notes": ["A carrier's mass is the harmonic mean over directions.", "The distance to the next band is the least at one k-point, among the states within 0.1 eV of the edge.", "Spin–orbit coupling on its heavy atoms can change the masses markedly.", "Coordinates of k are in the reciprocal axes of the conventional cell.", "The remaining notes are on the crystal's structure and ground state.", "The gap in r²SCAN+rVV10 is typically 20 to 30% too narrow, by our tests."], "structure": {"cell": {"a": 7.8, "b": 7.725, "c": 9.701, "beta": 108.33}, "sites": [["Ba", "2e", 0.2171, 0.25, 0.0492], ["Ba", "2e", 0.2627, 0.25, 0.5691], ["Hf", "2e", 0.7748, 0.25, 0.1992], ["Te", "2e", 0.5747, 0.25, 0.3812], ["Te", "2e", 0.5956, 0.25, 0.9119], ["Te", "4f", 0.0154, 0.5125, 0.2651]], "relaxed_in": "r²SCAN+rVV10", "starting_structure": "a calculated one from the Alexandria database"}, "values": {"electron_mass_mₑ": 0.79, "electron_masses_by_direction_mₑ": {"at 15° from the normal to the ab plane": 0.61, "along b": 0.83, "at 15° from a": 1.1}, "electron_density_of_states_mass_mₑ": 0.76, "effective_density_of_conduction_states_at_300_K_per_cm3": 1.7e+19, "conduction_bottom_at": "zone-boundary point k = (0.5, 0, 0)", "distance_to_the_next_conduction_band_eV": 0.39, "hole_mass_mₑ": 0.8, "hole_masses_by_direction_mₑ": {"along b": 0.32, "at 15° from [10−1]": 2.4, "at 2° from [101]": 4.3}, "hole_density_of_states_mass_mₑ": 2.0, "effective_density_of_valence_states_at_300_K_per_cm3": 7e+19, "valence_top_at": "zone-boundary point k = (0.5, 0, 0)", "distance_to_the_next_valence_band_eV": 0.04}, "ground_state": {"method": "r²SCAN+rVV10", "program": "dft", "energy_above_hull_meV_per_atom": 81, "magnetic_order": "none"}, "run_times": {"this_property": ["r²SCAN+rVV10 single point with band energies, 6 runs (14 atoms, 3×3×3 k-mesh): from 12 s (bands at 33 k-points) to 97 s (bands at 320 k-points) on 16 vCPUs (Intel Xeon), summing to 5.7 min.", "r²SCAN+rVV10 single point with band energies (14 atoms, 3×3×3 k-mesh, bands at 1 k-point): 29 s on 4 vCPUs (Intel Xeon).", "BoltzTraP2, band interpolation and Boltzmann transport (14 atoms, 6 bands, 705 irreducible k-points): 18 s on 4 vCPUs (AMD EPYC).", "Together these used 94 vCPU-minutes."]}}